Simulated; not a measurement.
{"formula": "Pd8InGe2", "space_group": "C2/m", "property": "relaxed structure and formation energy", "method": {"name": "r²SCAN", "program": "dft", "known_error": "On alloys and other crystals with few anions or none in our tests, it missed measured formation enthalpies by 0.05 eV per atom and volumes by 1.5% on average. Its competing phases and elements may have used any of our builds. Put on one zero, their energies agreed within 0.13 meV per atom in nine of ten, but about one magnetic run in fifty ended in another state."}, "notes": ["A learned potential took the relaxation's first steps, and DFT finished it. No distortion of lower symmetry was looked for, except any that an order of spins or orbitals brings, so the crystal may be unstable against one.", "The hull is built from a list of measured and predicted phases of these elements, in the same method. Most of those were relaxed by a learned potential and then loosely by DFT, which in a few left the potential's cell as it was.", "In our tests the cohesive energies of 22 transition metals missed by 0.4 eV per atom on average, and a compound carries its elements' errors in proportion.", "The states at the Fermi level are averaged over about 0.1 eV.", "A label such as Pd1 counts that element's sites, in the structure's order.", "The formation energy is relative to fcc Pd (ferromagnetic in r²SCAN, unlike the real metal; the moments lower that metal by about 10 meV per Pd atom), tetragonal In and diamond Ge."], "structure": {"cell": {"a": 7.4, "b": 11.083, "c": 4.49, "beta": 107.2}, "sites": [["Pd", "4g", 0, 0.2396, 0], ["Pd", "4i", 0.3827, 0, 0.179], ["Pd", "8j", 0.1968, 0.1252, 0.5927], ["In", "2a", 0, 0, 0], ["Ge", "4h", 0, 0.3202, 0.5]], "relaxed_in": "r²SCAN", "before_relaxation": {"source": "a calculated one from the Alexandria database", "space_group": "C2/m", "cell": {"a": 7.473, "b": 11.176, "c": 4.535, "beta": 107.32}, "sites": [["Pd", "4g", 0, 0.2395, 0], ["Pd", "4i", 0.3828, 0, 0.1789], ["Pd", "8j", 0.1974, 0.1251, 0.5939], ["In", "2a", 0, 0, 0], ["Ge", "4h", 0, 0.3198, 0.5]]}}, "values": {"formation_energy_eV_per_atom": -0.425, "energy_above_hull_meV_per_atom": 68, "cohesive_energy_eV_per_atom": 4.33, "band_gap_eV": 0.0, "states_at_fermi_level_per_eV_per_atom": 0.37, "unenhanced_sommerfeld_coefficient_mJ_per_K2_per_mol_of_atoms": 0.87, "density_g_per_cm3": 10.49, "volume_Å3_per_atom": 15.99, "magnetic_order": "none", "dimensions_of_bonding": 3, "is_polar": false, "nearest_neighbours_Å": {"Pd–Ge": 2.42, "Pd–In": 2.66}, "neighbours": {"Pd1": "2 Ge at 2.42 Å, 1 In at 2.66 Å and 8 Pd at 2.86 to 3.18 Å", "Pd2": "2 Ge at 2.46 Å, 8 Pd at 2.69 to 3.18 Å and 1 In at 2.71 Å", "Pd3": "2 Ge at 2.48 and 2.57 Å, 8 Pd at 2.78 to 3.06 Å and 2 In at 2.97 and 2.99 Å", "In": "12 Pd at 2.66 to 2.99 Å [cuboctahedron]", "Ge": "8 Pd at 2.42 to 2.57 Å [square antiprism]"}, "shortest_distances_of_other_pairs_Å": {"Ge–Ge": 3.98}, "lowest_mixture_of_other_formulas": [{"formula": "Pd5InGe", "space_group": "P4/mmm", "share_of_atoms": 0.636, "formation_energy_eV_per_atom": -0.524, "structure_is_from": "Alexandria"}, {"formula": "Pd3Ge", "space_group": "Pnma", "share_of_atoms": 0.364, "formation_energy_eV_per_atom": -0.439, "structure_is_by_analogy": true}], "energy_above_that_mixture_meV_per_atom": 68}, "notes_on_the_results": {"notes": ["Another structure of this formula, one from Alexandria in space group Immm, lies 35 meV per atom below the crystal. That structure has a formation energy of −0.460 eV per atom and 15.6 Å³ per atom, and is listed with 11 atoms in its primitive cell. On its own mesh of k-points, that structure's gap is zero in r²SCAN.", "No lower state came from starting with parallel spins."]}, "run_times": {"relaxation_and_ground_state": ["The learned potential PET-MAD, first guess at the structure, which DFT may not use (11 atoms): 17 s on 4 vCPUs (AMD EPYC).", "r²SCAN single point, 2 runs (11 atoms): 21 s (54 k-points, spin-polarised) and 23 s (200 k-points, light settings) on 4 vCPUs (Intel Xeon).", "r²SCAN single point, 3 runs (11 atoms): from 13 s (200 k-points, spin-polarised, light settings) to 19 s (540 k-points) on 16 vCPUs (Intel Xeon), summing to 46 s.", "r²SCAN relaxation, 2 runs (11 atoms): 19 s (224 k-points, 5 steps) and 38 s (540 k-points, 4 steps) on 16 vCPUs (Intel Xeon).", "r²SCAN single point with band energies (11 atoms, 288 k-points, bands at 382 k-points): 34 s on 16 vCPUs (Intel Xeon).", "Together these used 41 vCPU-minutes."]}}